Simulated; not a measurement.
{"formula": "Ba3Si2B6O16", "space_group": "P-1", "property": "point defect", "of": {"defect": "B vacancy", "site": ["B", "2i", 0.4787, 0.0916, 0.253]}, "method": {"name": "r²SCAN supercell at one k-point, searched from several starting structures in PBEsol, corrected for its size, and set against HSE06's band edges", "program": "VASP 6.6.1, with our DFT code for the band edges and the permittivity, and pydefect 0.10.1 for the correction"}, "notes": ["The remaining notes are on the crystal's structure and ground state.", "The gap in r²SCAN is typically 20 to 30% too narrow, by our tests."], "caution": "Some of these results are doubtful; see the notes after them.", "values": {"host_band_gap_eV": 7.37, "stable_charges": [1, 0, -1, -2, -3], "further_charges_may_be_stable": true, "transition_levels": [{"charges": "+1/0", "above_valence_band_eV": 1.65, "below_conduction_band_eV": 5.72}, {"charges": "0/-1", "above_valence_band_eV": 2.03, "below_conduction_band_eV": 5.34}, {"charges": "-1/-2", "above_valence_band_eV": 2.48, "below_conduction_band_eV": 4.89}, {"charges": "-2/-3", "above_valence_band_eV": 2.88, "below_conduction_band_eV": 4.5}], "formation_energy_with_fermi_level_at_valence_band_top_eV": {"+3": 3.67, "+2": 4.13, "+1": 3.63, "0": 5.28, "-1": 7.31, "-2": 9.79, "-3": 12.67}, "formation_energy_with_fermi_level_in_mid_gap_eV": 1.61, "growth_for_these_energies": {"favours_the_defect": "most", "chemical_potentials_from_elements_at_0_K_eV": {"B": -5.19}, "in_equilibrium_with": ["O₂ gas at 1000 K and 1 bar", "solid BaSiO₃ from the Materials Project", "solid BaB₂O₄ from our own calculations"]}, "opposite_growth": {"chemical_potentials_from_elements_at_0_K_eV": {"B": -0.14}, "in_equilibrium_with": ["solid BaSi₂B₂O₈ from the Materials Project", "solid BaB₆ from the Materials Project", "solid B₆O from the Materials Project"], "adds_to_formation_energy_eV": 5.05}, "unpaired_electrons": {"+1": 0, "0": 1, "-1": null, "-2": 1, "-3": 0}, "capture_of_a_carrier": {"charge_before": -2, "captures": "electron", "zero_phonon_line_eV": 4.5, "relaxation_energy_eV": 1.31, "mean_phonon_energy_meV": 89, "huang_rhys_factor": null, "classical_barrier_to_nonradiative_capture_eV": 1.93, "emission_peak_if_radiative_eV": 3.18, "emission_width_at_300_K_eV": 0.83}}, "structure": {"cell": {"a": 5.032, "b": 7.572, "c": 8.547, "alpha": 77.17, "beta": 77.73, "gamma": 87.36}, "sites": [["Ba", "1a", 0, 0, 0], ["Ba", "2i", 0.1211, 0.5798, 0.7341], ["Si", "2i", 0.2589, 0.1738, 0.5595], ["B", "2i", 0.3167, 0.7597, 0.296], ["B", "2i", 0.469, 0.3047, 0.9755], ["B", "2i", 0.4787, 0.0916, 0.253], ["O", "2i", 0.0287, 0.7267, 0.3888], ["O", "2i", 0.2003, 0.3242, 0.9943], ["O", "2i", 0.2786, 0.972, 0.6724], ["O", "2i", 0.2847, 0.1783, 0.3665], ["O", "2i", 0.3551, 0.6391, 0.1784], ["O", "2i", 0.3655, 0.9451, 0.2048], ["O", "2i", 0.4041, 0.7715, 0.8954], ["O", "2i", 0.4987, 0.7057, 0.4147]], "relaxed_in": "r²SCAN", "starting_structure": "a measured one from the Crystallography Open Database"}, "ground_state": {"method": "r²SCAN", "program": "our DFT code", "energy_above_hull_meV_per_atom": 0, "magnetic_order": "none"}, "notes_on_the_results": {"notes": ["Charges from +3 to −3 were calculated, in a supercell of 108 atoms whose images lie 10.6 Å apart. There, at one mean-value k-point, away from Γ, VASP relaxed 54 defect structures with PBEsol, and then, with r²SCAN, the best at each charge that the defect held. A relaxation stops, often at its first step in the second functional, once it is predicted to gain under 4 meV more in the first or 8 meV in the second, and that gain is counted. One that runs out of steps may have up to 50 meV left. The size correction (after Kumagai and Oba) uses a static permittivity of 7.6 to 8.7 by axis. Of three sites it is on the one that is lowest at a charge of −3, by 0.20 and 2.00 eV in PBEsol. Its other charges were started only there, and on another site its levels may differ.", "Aligned by the mean electrostatic potential, HSE06's valence-band top lies 0.88 eV below r²SCAN's, and its conduction-band bottom 0.29 eV above r²SCAN's, whose gap is 6.21 eV with the supercell's settings. Unless it is said below, a deep level stays put while those edges move, so its depth changes by that edge's shift.", "At a charge of −3, its 4 nearest O (at first 1.44 to 1.51 Å away) move by 0.3 to 0.8 Å outwards. At a charge of −2, with one unpaired electron and 57% of the atoms' spin on one O, its 4 nearest O (at first 1.44 to 1.51 Å away) move by 0.2 to 0.7 Å outwards. At a charge of −1, with two unpaired electrons and 66% of the atoms' spin on two O, its 4 nearest O (at first 1.44 to 1.51 Å away) move by 0.2 to 0.4 Å outwards. At a charge of 0, with one unpaired electron and 63% of the atoms' spin on one O, its 4 nearest O (at first 1.44 to 1.51 Å away) move by up to 0.5 Å outwards and 0.1 Å inwards, and two O have formed a bond of 1.49 Å. At a charge of +1, one O atom nearby moves 1.3 Å, into the empty site, and then has 2 O at 1.44 Å.", "At a charge of +3 it or the atoms near it can rearrange, but the best such structure that was found misses being stable by 0.04 eV where it comes nearest: one O atom nearby moves 1.4 Å, into the empty site, and then has 2 O at 1.39 to 1.47 Å, while one other O atom moves 1.3 Å, and 4 atoms have between them formed 3 O–O bonds of 1.39 to 1.47 Å.", "At a charge of −2 the defect can capture an electron from the conduction-band bottom, which frees 4.50 eV. The atoms then move, by 5.0 amu^½ Å in mass-weighted distance, and give 1.31 eV to phonons, so the emission peaks at 3.18 eV. Of that relaxation, 0.46 eV is the correction for the cell's size, mostly for the ions' polarisation beyond it. The motion and its forces are only those within the cell. By the forces that set off that motion, the phonons' mean energy is 89 meV, and so the Huang–Rhys factor is 15. That makes the band 0.81 eV wide at half its height in the cold, and 0.83 eV at 300 K. The two states' parabolas cross 1.9 eV up, which is the classical barrier to capture without light. Any error in HSE06's gap passes into these energies. Stiff modes rule the phonons' mean energy, and far softer ones the atoms' motion, so that Huang–Rhys factor can't be trusted. The electron is taken from its band's edge, though by this method it first traps itself in this crystal, by perhaps 1.58 eV, which would lower the zero-phonon line by as much. In our tests in GaN, this method's emission peaks were 0.15 to 0.9 eV too low.", "At a charge of +2 at least one starting structure didn't settle, or rearranged the whole cell, and is left out. At a charge of −1 or above, the vacancy's holes can bond the anions around it in many ways. So further starting structures brought those anions together, or moved one towards the empty site. The most promising new structures, if any, were also relaxed in r²SCAN, and count where it finds them clearly lower. A still lower one isn't ruled out. The spin isn't settled, since with no unpaired electrons the charge of −1 lies only about 0.09 eV higher than with two.", "A separate search, for the crystal's neutral vacancies, which our DFT code relaxed from a learned potential's guesses, found this defect lower, with a formation energy at the valence-band top of 3.61 eV at a charge of 0, though perhaps on another site. So a stable charge or a level may be missing or wrong here.", "O₂ is taken as no richer than at 1000 K and 1 bar, and all else is at 0 K. With the Fermi level less than 3.15 eV below the conduction-band bottom its energy is below zero, so it would form until it had pushed the Fermi level back.", "At a charge of +2, where it isn't stable, the last carriers may be the band's own, which only so small a cell holds near the defect. The size correction reaches 2.1 eV, so the energy at a charge of +3 and −3 is less sure. Each charge's spin was chosen at a k-point that splits degenerate levels, and in PBEsol unless another came close there, so a higher one may be the true one. Only the nearest neighbours are listed, so longer bonds may be left out. HSE06 often makes so wide a gap too narrow, by a few tenths of an eV or, in the widest, by over 2 eV, so levels may lie further from one edge or both than is given, and one just inside the true gap may be missed. The edges' error also passes into the formation energies of charged states, and of those with a shallow or localised carrier."], "on_the_method": {"known_error": "This sort of defect wasn't checked systematically, but donors' levels deeper than 0.1 eV were 0.4 eV from measured ones on average, and anion vacancies' 0.6 eV; formation energies were 0.5 eV off for Schottky and Frenkel pairs, nearly all in halides, and a like calculation of neutral oxygen vacancies was 0.8 eV off."}}, "run_times": {"this_property": ["Our DFT code, r²SCAN single point (27 atoms, 36 k-points): 5 s on 16 vCPUs (AMD EPYC).", "Our DFT code, HSE06 single point with band energies (27 atoms, 24 k-points, bands at 3 k-points): 3.8 min on 16 vCPUs (Intel Xeon).", "Our DFT code, r²SCAN single point with band energies (27 atoms, 72 k-points, bands at 4 k-points): 12 s on 16 vCPUs (Intel Xeon).", "Our DFT code, r²SCAN DFPT Γ-point phonons, permittivity and Born charges with their ground state (27 atoms, 36 k-points, further k-points of its own for the field's response): 5 s on one H100 GPU.", "pydefect, finite-size charge corrections, 59 runs: 2 to 4 s each on 4 vCPUs, summing to 2.4 min.", "Its runs, timed or not, include those on the perfect crystal, and any on an element, but not those behind its hull of competing phases."]}}